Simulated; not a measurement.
{"title": "First ligand exchange, on hydroxylated α-Al₂O₃(0001), with 15.3 bridging OH per nm²: ZrI₄ binds at O–H and loses I as HI", "sort": "first ligand exchange", "process": "Steps of this sort occur in a precursor's half-cycle of atomic layer deposition. These molecules and this surface are one of many combinations that were calculated for comparison, and need not be a working process.", "equation": "O–H* + ZrI₄ → O–ZrI₃* + HI", "notation": "A star marks what is bound to the surface.", "surface": "hydroxylated α-Al₂O₃(0001), with 15.3 bridging OH per nm²", "molecules": ["ZrI₄, zirconium tetraiodide", "HI, hydrogen iodide"], "series": [{"series": "on several surfaces: ZrI₄ binds at X–H and loses I as HI", "what_changes": "the surface", "here": "hydroxylated α-Al₂O₃(0001), with 15.3 bridging OH per nm²"}, {"series": "on hydroxylated α-Al₂O₃(0001), with 15.3 bridging OH per nm²: MI₄ binds at O–H and loses I as HI", "what_changes": "the central atom M", "here": "Zr"}, {"series": "on hydroxylated α-Al₂O₃(0001), with 15.3 bridging OH per nm²: ZrL₄ binds at O–H and loses L as HL", "what_changes": "the ligand L", "here": "I"}], "method": {"slab": "The slab was cut from the bulk crystal, with 4 Al–O₃–Al layers, of which the lowest is held. Each outer Al was replaced by three H. Its back is bare and relaxed. The cell has r²SCAN+rVV10's own lattice constants. For this record DFT relaxed all but the 35 held atoms of the slab's 154 (Al₄₉H₂₁O₈₄), in a periodic cell of 12.58 by 12.58 Å at 120° (1.37 nm²) that is 25 Å high. Any DFT that went into making the slab beforehand, as for its lattice constants, was done in our DFT code, another plane-wave PAW code.", "dft": "Plane-wave PAW DFT in VASP 6.6.1, with a cutoff of 500 eV, the Γ point alone, Gaussian smearing of 0.01 eV and a dipole correction. Each gas is one molecule in a box, at the same cutoff. The PAW datasets are VASP's Al, H_GW, I, O_GW_new and Zr_sv_GW, whose projectors are applied in real space on slabs. Structures were converged on r²SCAN+rVV10's own forces, to 0.03 eV/Å unless a doubt says otherwise, by our optimiser, in which a learned potential only chooses the next point. Each energy is then a single point from a fresh start, with its total moment held at a whole number. Where a closed shell on a slab had orbitals that polarise easily, or a narrow gap, a start with opposed moments was tried too, and a triplet if that won, if the gap was narrow or, in r²SCAN+rVV10, if one atom had filled and empty levels close together. A molecule with a small gap was tried at other total moments. Other methods began from r²SCAN+rVV10's moments, and on a slab kept an open shell's total. The lowest state is given, and that search can miss a lower one. The values in HSE06-D3(BJ), rev-vdW-DF2 and RPBE are such single points on r²SCAN+rVV10's structures, and not those methods' own minima or saddles. RPBE has no dispersion term, so can put a state that dispersion binds, as it does a large adsorbed molecule, far too high. Short launches in RPBE start each run, seed its spins, and print the charges of r²SCAN+rVV10's orbitals, which they then hold still. Their energies and forces, of which VASP can warn, aren't used.", "search": "Paths were searched with the potential PET-MAD (PET-MAD-S 1.6, learned from r²SCAN without spin), with D3(BJ) added. From 28 choices of reacting atoms it relaxed 220 poses with the bonds half made, tried to climb from 32 of them to saddles, and drove the bonds from 20 other starts, and found 13 paths, repeats included. The choices were of these sorts: at an OH bonded to two Al, with that group's own hydrogen; at an OH bonded to two Al, with the proton of a neighbour, an OH bonded to two Al; at an OH bonded to two Al, with that group's own hydrogen, from a start that also touches an OH bonded to two Al. A second learned potential made 171 further searches for saddles and relaxed 200 poses of the adsorbed gas. 4 of the lowest paths were then tried in DFT. The record gives one that runs downhill from the gas if there is one, and otherwise the lowest, preferring those without side reactions. Each saddle has a negative curvature in DFT, and was followed down on both sides. A lower path, or another reaction altogether, may exist. Any barrier between the gas and the path's start wasn't searched for in DFT.", "zero_point_terms": "They are harmonic, from the vibrations of 9 atoms at and around the reacting bonds, with all the others held. Each is for r²SCAN+rVV10's own states, and needn't suit a method whose value is between others. DFT's are from central differences of 0.03 Å, which soften the turning of an X–H, so that a free H₂'s or HF's reads up to about 200i cm⁻¹. "}, "known_errors": ["This sort of step missed our check against measurements. Against 4 measured apparent activation energies, of silanes with silica's OH and of water with Al–CH₃, with zero-point terms added, r²SCAN+rVV10 was off by 0.27 eV on average (31% of their mean size), and too low in 2. On the same structures the error was 0.26 eV (30%) in HSE06-D3(BJ), 0.28 eV (33%) in rev-vdW-DF2, 0.48 eV (56%) in RPBE. Of 5 differences over 0.3 eV between those cases, r²SCAN+rVV10 had the right sign in 3, and was off by 0.45 eV (55%) on average. One reference was measured in supercritical CO₂, and one is our slope through two measured rates. No barrier of a metal precursor, or on a nitride, was checked. As a rough test of energies, one molecule's ligand exchanges in r²SCAN+rVV10 released this share of a whole cycle's measured heat, which includes the film's condensation: 72% for Al₂O₃. These checks, and any counts of repeated searches, are from calculations in our DFT code, another code. On our DFT code's structures for 81 cases, VASP's barriers and energies differed from that code's by a mean 0.016 eV in r²SCAN+rVV10 (1.4% of their mean size), by 0.009 eV or less in HSE06-D3(BJ) and RPBE (under 1%), and by 0.031 eV in rev-vdW-DF2 (3%). In the 38 quickest of 64 cases that were repeated whole, r²SCAN+rVV10's values differed by a median 0.013 eV (1%). But three of those searches ended with another path or site, and had values up to fourfold, or 1.5 eV, apart.", "In 97 random steps of this kind, searched with one potential, a second search with twice the tries found a path more than 0.1 eV lower, or one with no barrier, in 16, where barriers averaged 0.9 eV. Three slower ones hadn't ended, and neither search can find a mechanism that wasn't among its routes.", "In our DFT code, a finer k-mesh moved barriers and reaction energies by under 0.01 eV on average (under 1%), and by 0.17 eV at most.", "Energies are electronic ones, extrapolated to no smearing, with no zero-point, thermal or entropy terms and no spin–orbit coupling. They hold for this slab and coverage, and the slab's size wasn't varied for this case."], "doubts": ["Some of these results are doubtful; see the notes after them."], "reacting_bonds": {"site_and_mechanism": "at an OH bonded to two Al, with that group's own hydrogen", "bonds_to_form": ["H135–I157", "Zr155–O114"], "bonds_to_break": ["O114–H135"], "bonds_free_to_break_or_stay": ["Zr155–I157"]}, "outcome": "One saddle was found on the path.", "values": [{"quantity": "barrier", "definition": "The energy of the saddle less that of the adsorbed complex. The path itself starts 0.79 eV above the latter, and no barrier between those two was calculated.", "eV": null}, {"quantity": "saddle's energy from the gas", "definition": "The energy of the saddle less that of the reactants apart. It's negative where the saddle lies below the gas's level.", "eV": null}, {"quantity": "reverse barrier", "definition": "The energy of the saddle less that of the path's end.", "eV": null}, {"quantity": "adsorption energy", "definition": "The energy of the adsorbed complex less that of the reactants apart. It's negative where the gas binds, before it reacts. Places near the reacting sites were searched, and DFT also began from the lowest pose of a separate search over the whole face.", "eV": {"r²SCAN+rVV10": -2.79, "HSE06-D3(BJ)": -3.46, "rev-vdW-DF2": -2.65, "RPBE": -0.51}, "agreement": "The slab's 3 methods with dispersion agree on the sign, and span 0.81 eV, or 29% of r²SCAN+rVV10's value. RPBE, without dispersion, has the same sign as r²SCAN+rVV10.", "zero_point_term_to_add_eV": {"r²SCAN+rVV10": 0.02}}, {"quantity": "reaction energy", "definition": "The energy of the products apart less that of the reactants apart. It's negative where the step releases energy. The surface after was relaxed from this path's end, and may not be in its lowest form.", "eV": {"r²SCAN+rVV10": -1.33, "HSE06-D3(BJ)": -1.81, "rev-vdW-DF2": -1.26, "RPBE": 0.02}, "agreement": "The slab's 3 methods with dispersion agree on the sign, and span 0.55 eV, or 41% of r²SCAN+rVV10's value.", "zero_point_term_to_add_eV": {"r²SCAN+rVV10": -0.17}}, {"quantity": "reaction energy to the lowest product found", "definition": "The same equation's energy, to the lowest product of a separate search over sites and conformers, which a learned potential proposed and DFT relaxed. No path to that product was calculated. This case's series take this value. Its route or site, before it relaxed: at an OH bonded to two Al, with that group's own hydrogen, from a start that also touches an OH bonded to two Al. In it O114 is bonded to H135, Al110, Al100 and Zr155; O121 is bonded to Al107, Zr155 and Al100; Zr155 is bonded to O121, O128, O114, I158, I157 and I159.", "eV": {"r²SCAN+rVV10": -1.99, "HSE06-D3(BJ)": -2.47, "rev-vdW-DF2": -1.87, "RPBE": -0.51}, "agreement": "The slab's 3 methods with dispersion agree on the sign, and span 0.60 eV, or 30% of r²SCAN+rVV10's value. RPBE, without dispersion, has the same sign as r²SCAN+rVV10."}, {"quantity": "reaction energy before anything leaves", "definition": "The energy of the path's end less that of the reactants apart.", "eV": {"HSE06-D3(BJ)": -2.39, "rev-vdW-DF2": -1.73, "RPBE": -0.01}, "zero_point_term_to_add_eV": {"r²SCAN+rVV10": -0.14}}, {"quantity": "desorption energy of what leaves", "definition": "The energy of the products apart less that of the path's end. It includes the surface's relaxation afterwards, and no barrier to it was searched for.", "eV": {"r²SCAN+rVV10": 0.46, "HSE06-D3(BJ)": 0.58, "rev-vdW-DF2": 0.47, "RPBE": 0.03}, "agreement": "The slab's 3 methods with dispersion agree on the sign, and span 0.12 eV, or 26% of r²SCAN+rVV10's value.", "zero_point_term_to_add_eV": {"r²SCAN+rVV10": -0.02}}], "notes": ["No rate is given, since the barrier or the vibrations that were calculated don't support one.", "HSE06-D3(BJ)'s exact exchange is on VASP's coarser grid (PRECFOCK = Fast). "], "states": {"about": "All of these are r²SCAN+rVV10's, unless a key names another method. An atom's number is its place in the cell, and a bonded neighbour is any atom within about 1.3 times the sum of the covalent radii, which at a saddle can be a mere contact. Energies count from the surface before the step, with any arriving gas far away. An imaginary wavenumber is from DFT's curvature along a direction that the optimiser's model gave, so its size is roughly a lower limit. Stiff vibrations are the harmonic ones above 1300 cm⁻¹, of the atoms around the reacting bonds alone. A slab's gap and edges are those of the whole thin slab at its k-points, surface states and underside included, so they aren't the material's own. Where a molecule has no bound empty level, its LUMO is a state of its box. The dipole is the whole cell's, and is positive where its positive end is on top. Bader's charges are from VASP's smooth valence density, in basins that critic2 found, and in tests lay up to 0.23 e from those of our DFT code (about 6% of Si's, and 10% of H's). ", "in_order": [{"state": "the surface before the step", "is": "a minimum", "lengths_Å": {"O114–H135": 0.96}, "stiff_vibrations_per_cm": [3807], "bonded_neighbours_Å": {"O114": "H135 0.96, Al110 1.83, Al100 1.94", "H135": "O114 0.96"}, "bader_charges_e": {"O114": -1.45, "H135": 0.61}, "gap_eV": {"r²SCAN+rVV10": 4.97, "HSE06-D3(BJ)": 5.65}, "band_edges_from_the_vacuum_eV": {"r²SCAN+rVV10": {"highest_filled": -5.57, "lowest_empty": -0.6}, "HSE06-D3(BJ)": {"highest_filled": -6.32, "lowest_empty": -0.67}}, "dipole_e_Å": 0.85}, {"state": "the arriving gas", "is": "a molecule of ZrI₄", "lengths_Å": {"Zr155–I157": 2.69}, "bonded_neighbours_Å": {"Zr155": "I158 2.69, I157 2.69, I156 2.69, I159 2.69", "I157": "Zr155 2.69"}, "bader_charges_e": {"Zr155": 1.93, "I157": -0.48}, "homo_lumo_gap_eV": {"r²SCAN+rVV10": 3.51, "HSE06-D3(BJ)": 4.13}}, {"state": "the adsorbed complex", "is": "a minimum off the path, the lowest that was found with the gas whole, which may lie at another site", "energy_eV": -2.79, "lengths_Å": {"Zr155–I157": 2.97, "Zr155–O120": 2.25, "Zr155–O127": 2.27}, "stiff_vibrations_per_cm": [3819], "bonded_neighbours_Å": {"O120": "H147 0.99, Al106 1.92, Al99 2.00, Zr155 2.25", "O127": "H150 0.99, Al108 1.91, Al99 2.01, Zr155 2.27", "Zr155": "O120 2.25, O127 2.27, O113 2.31, I156 2.87, I159 2.92, I158 2.96, I157 2.97", "I157": "Zr155 2.97"}, "bader_charges_e": {"O120": -1.5, "O127": -1.49, "Zr155": 2.28, "I157": -0.58, "sum over the atoms from the gas": -0.01}, "gap_eV": {"r²SCAN+rVV10": 2.1, "HSE06-D3(BJ)": 2.81}, "dipole_e_Å": -0.71, "other_bonds_since_the_reactants": "O113–Zr155, O120–Zr155 and O127–Zr155 formed"}, {"state": "the path's start", "is": "a minimum", "energy_eV": -2.0, "lengths_Å": {"H135–I157": 2.82, "Zr155–O114": 2.25, "O114–H135": 0.97, "Zr155–I157": 2.89}, "other_bonds_since_the_reactants": "O124–Zr155 and O128–Zr155 formed"}, {"state": "the saddle", "is": "a saddle", "energy_eV": -1.0, "lengths_Å": {"Zr155–O114": 2.05, "O114–H135": 1.51, "Zr155–I157": 3.65}, "angles_deg": {"O114–H135–I157": 169, "Zr155–I157–H135": 39, "H135–O114–Zr155": 89, "I157–Zr155–O114": 63}, "imaginary_wavenumber_per_cm": 478, "bonded_neighbours_Å": {"O114": "Al110 1.89, Al100 2.12, Zr155 2.05", "H135": "I157 1.79", "Zr155": "O114 2.05, O128 2.18, O124 2.36, I158 2.83, I159 2.83, I156 2.96", "I157": "H135 1.79"}, "bader_charges_e": {"O114": -1.39, "H135": 0.22, "Zr155": 2.33, "I157": -0.27}, "gap_eV": {"r²SCAN+rVV10": 2.56, "HSE06-D3(BJ)": 3.28}, "dipole_e_Å": -0.57, "other_bonds_since_the_reactants": "O124–Zr155 and O128–Zr155 formed"}, {"state": "the path's end", "is": "a minimum", "lengths_Å": {"H135–I157": 1.66, "Zr155–O114": 1.96, "O114–H135": 3.99, "Zr155–I157": 5.29}, "stiff_vibrations_per_cm": [1895], "bonded_neighbours_Å": {"O114": "Al110 1.85, Al100 1.95, Zr155 1.96", "H135": "I157 1.66", "Zr155": "O114 1.96, O128 2.21, O124 2.28, I159 2.82, I158 2.86, I156 2.92", "I157": "H135 1.66"}, "bader_charges_e": {"O114": -1.42, "H135": 0.03, "Zr155": 2.35, "I157": -0.07}, "gap_eV": {"r²SCAN+rVV10": 3.04, "HSE06-D3(BJ)": 3.79}, "dipole_e_Å": -0.52, "other_bonds_since_the_reactants": "O124–Zr155 and O128–Zr155 formed"}, {"state": "the surface after the step", "is": "a minimum", "lengths_Å": {"Zr155–O114": 1.97}, "bonded_neighbours_Å": {"O114": "Al110 1.84, Al100 1.94, Zr155 1.97", "Zr155": "O114 1.97, O128 2.22, O124 2.31, I158 2.81, I159 2.83, I156 2.92"}, "bader_charges_e": {"O114": -1.43, "Zr155": 2.33}, "gap_eV": {"r²SCAN+rVV10": 3.13, "HSE06-D3(BJ)": 3.86}, "band_edges_from_the_vacuum_eV": {"r²SCAN+rVV10": {"highest_filled": -6.61, "lowest_empty": -3.48}, "HSE06-D3(BJ)": {"highest_filled": -7.02, "lowest_empty": -3.16}}, "dipole_e_Å": -0.51, "other_bonds_since_the_reactants": "O124–Zr155 and O128–Zr155 formed"}, {"state": "the leaving gas", "is": "a molecule of HI", "lengths_Å": {"H135–I157": 1.61}, "stiff_vibrations_per_cm": [2343], "bonded_neighbours_Å": {"H135": "I157 1.61", "I157": "H135 1.61"}, "bader_charges_e": {"H135": -0.04, "I157": 0.04}, "homo_lumo_gap_eV": {"r²SCAN+rVV10": 5.61, "HSE06-D3(BJ)": 6.2}}]}, "structures": {"about": "Positions in Å of the reacting groups and the atoms that hold them, with the vacuum along +z. The slab is periodic in its plane, so two bonded atoms may be printed a cell apart. The minima and saddles are r²SCAN+rVV10's.", "the path's start": "Al100 1.78 5.19 11.34; Al110 2.74 7.84 11.69; O114 1.67 6.68 12.69; O124 4.10 7.26 12.82; O128 3.26 4.76 12.65; H135 0.85 7.17 12.88; Zr155 2.93 6.17 14.48; I156 5.23 4.77 15.66; I157 0.62 7.44 15.68; I158 1.62 3.81 15.63; I159 4.25 8.42 15.82", "the path's end": "Al100 1.78 5.21 11.35; Al110 2.65 7.82 11.70; O114 1.67 6.61 12.70; O124 4.12 7.35 12.80; O128 3.33 4.71 12.62; H135 -0.62 7.32 15.90; Zr155 2.82 6.15 14.23; I156 4.71 4.46 15.67; I157 -1.47 8.74 15.94; I158 0.67 5.18 15.85; I159 3.28 8.39 15.87"}, "notes_on_the_results": {"doubts": ["The path's start lies 0.79 eV above the adsorbed complex. No path up to it was converged, so a higher saddle may lie there. Or a much easier way may start from that complex.", "Another proposed path, which might be lower, came to nothing in DFT. It reacted in another way first."]}, "run_times": ["search for the step's paths with the learned potential PET-MAD and D3(BJ) (159 atoms): 8,527 s on 16 vCPUs (AMD EPYC).", "first guesses at the step's saddles with the learned potential PET-MAD and D3(BJ) (159 atoms): 679 s on 16 vCPUs (AMD EPYC).", "searches for saddles and their ends with a learned potential, and not DFT, 3 runs (159 atoms): 32 to 665 s each on one shared H100.", "turning groups about their bonds, with no energies: 4 s on 4 vCPUs (AMD EPYC).", "relaxations with a learned potential, and not DFT, 2 runs (157 to 159 atoms): 22 to 23 s each on one shared H100.", "checks of the proposed structures with the learned potential PET-MAD and D3(BJ), 2 runs (159 atoms): 38 to 1,247 s each on 8 vCPUs (AMD EPYC, Intel Xeon).", "r²SCAN+rVV10 relaxation in VASP, with the learned potential PET-MAD choosing the steps, 10 runs (154 to 159 atoms): 286 to 659 s each on 32 vCPUs (AMD EPYC, Intel Xeon).", "r²SCAN+rVV10 single point in VASP, after a rough start in RPBE, 13 runs (154 to 159 atoms): 358 to 2,208 s each on 32 vCPUs (AMD EPYC, Intel Xeon).", "r²SCAN+rVV10 relaxation of a molecule in VASP, with the learned potential PET-MAD choosing the steps, 2 runs (2 to 5 atoms): 68 to 196 s each on 8 vCPUs (AMD EPYC).", "r²SCAN+rVV10 single point of a molecule in VASP, after a rough start in RPBE, 2 runs (2 to 5 atoms): 138 to 413 s each on 8 vCPUs (AMD EPYC, Intel Xeon).", "r²SCAN+rVV10 search for saddles and their ends in VASP, with the learned potential PET-MAD choosing the steps (159 atoms): 18,868 s on 32 vCPUs (AMD EPYC).", "search for the lowest product with the learned potential PET-MAD and D3(BJ) (159 atoms): 590 s on 16 vCPUs (AMD EPYC).", "relaxations with the learned potential PET-MAD and D3(BJ) (157 atoms): 245 s on 16 vCPUs (AMD EPYC).", "rev-vdW-DF2 single point in VASP, after a rough start in RPBE, 6 runs (154 to 159 atoms): 347 to 738 s each on 16 vCPUs (AMD EPYC, Intel Xeon).", "RPBE single point in VASP, after a rough start in RPBE, 6 runs (154 to 159 atoms): 199 to 638 s each on 16 vCPUs (AMD EPYC, Intel Xeon).", "HSE06-D3(BJ) single point in VASP, after a rough start in RPBE, 6 runs (154 to 159 atoms): 907 to 3,921 s each on 32 vCPUs (AMD EPYC, Intel Xeon).", "rev-vdW-DF2 single point of a molecule in VASP, after a rough start in RPBE, 2 runs (2 to 5 atoms): 43 to 283 s each on 8 vCPUs (AMD EPYC).", "RPBE single point of a molecule in VASP, after a rough start in RPBE, 2 runs (2 to 5 atoms): 18 to 317 s each on 8 vCPUs (AMD EPYC).", "HSE06-D3(BJ) single point of a molecule in VASP, after a rough start in RPBE, 2 runs (2 to 5 atoms): 34 to 62 s each on 8 vCPUs (AMD EPYC).", "r²SCAN+rVV10 force constants by finite differences in VASP, 5 runs (154 to 159 atoms): 2,250 to 9,243 s each on 32 vCPUs (AMD EPYC).", "r²SCAN+rVV10 force constants by finite differences in VASP, 2 runs (2 to 5 atoms): 365 to 2,095 s each on 8 vCPUs (AMD EPYC)."]}